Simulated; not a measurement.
{"formula": "Mg4SnSe6", "space_group": "Cc", "property": "point defect", "of": {"defect": "F on Se's site", "site": ["Se", "4a", 0.1172, 0.2661, 0.2883]}, "method": {"name": "r²SCAN+rVV10 supercell at one k-point, searched from several starting structures in PBEsol, corrected for its size, and set against HSE06's band edges", "program": "VASP 6.6.1, with our DFT code for the band edges and the permittivity, and pydefect 0.10.1 for the correction"}, "notes": ["The remaining notes are on the crystal's structure and ground state.", "The gap in r²SCAN+rVV10 is typically 20 to 30% too narrow, by our tests."], "caution": "Some of these results are doubtful; see the notes after them.", "structure": {"cell": {"a": 12.886, "b": 7.339, "c": 13.01, "beta": 108.16}, "sites": [["Mg", "4a", 0, 0.1007, 0], ["Mg", "4a", 0.1253, 0.1031, 0.7897], ["Mg", "4a", 0.152, 0.3814, 0.4848], ["Mg", "4a", 0.3499, 0.1494, 0.1223], ["Sn", "4a", 0.4153, 0.2772, 0.7435], ["Se", "4a", 0.0331, 0.2228, 0.5891], ["Se", "4a", 0.1172, 0.2661, 0.2883], ["Se", "4a", 0.1707, 0.266, 0.9825], ["Se", "4a", 0.3288, 0.0164, 0.8035], ["Se", "4a", 0.345, 0.2156, 0.5418], ["Se", "4a", 0.3928, 0.4018, 0.2919]], "relaxed_in": "r²SCAN+rVV10", "starting_structure": "a calculated one from the Alexandria database"}, "values": {"host_band_gap_eV": 2.68, "stable_charges": [1, -1], "transition_levels": [{"charges": "+1/-1", "above_valence_band_eV": 1.44, "below_conduction_band_eV": 1.24}], "formation_energy_with_fermi_level_at_valence_band_top_eV": {"+1": -0.04, "0": 1.62, "-1": 2.83}, "formation_energy_with_fermi_level_in_mid_gap_eV": 1.3, "growth_for_these_energies": {"favours_the_defect": "most", "chemical_potentials_from_elements_at_0_K_eV": {"F": -4.52, "Se": -0.37}, "in_equilibrium_with": ["the phases into which the crystal would decompose, in its place", "solid MgSe from the Materials Project", "solid SnSe₂ from the Materials Project", "solid MgF₂ from the Materials Project", "solid SnSe from the Materials Project"]}, "capture_of_a_carrier": {"charge_before": 0, "captures": "electron", "zero_phonon_line_eV": 1.47, "relaxation_energy_eV": 1.02, "mean_phonon_energy_meV": 23, "huang_rhys_factor": 44.7, "classical_barrier_to_nonradiative_capture_eV": 0.05, "emission_peak_if_radiative_eV": null, "emission_width_at_300_K_eV": null}}, "ground_state": {"method": "r²SCAN+rVV10", "program": "our DFT code", "energy_above_hull_meV_per_atom": 100, "magnetic_order": "none"}, "notes_on_the_results": {"notes": ["Charges from +1 to −1 were calculated, in a supercell of 66 atoms whose images lie 12.8 Å apart. There, at one mean-value k-point, away from Γ, VASP relaxed 16 defect structures with PBEsol, and then, with r²SCAN+rVV10, the best at each charge that the defect held. A relaxation stops, often at its first step in the second functional, once it is predicted to gain under 4 meV more in the first or 8 meV in the second, and that gain is counted. One that runs out of steps may have up to 50 meV left. The size correction (after Kumagai and Oba) uses a static permittivity of 9.3 to 11.1 by axis. Of three sites it is on the one that is lowest at a charge of +1, by 0.15 and 0.25 eV in PBEsol. Its other charges were started only there, and on another site its levels may differ. Of the six sites that Se has, only three were calculated.", "Aligned by the mean electrostatic potential, HSE06's valence-band top lies 0.32 eV below r²SCAN+rVV10's, and its conduction-band bottom 0.15 eV above r²SCAN+rVV10's, whose gap is 2.22 eV with the supercell's settings. These values leave out spin–orbit coupling, which narrows the ground state's gap by 0.07 eV. Unless it is said below, a deep level stays put while those edges move, so its depth changes by that edge's shift.", "The level (+1/−1) takes more than one electron at once (negative U), and there the charge 0 lies 0.22 eV higher.", "At a charge of +1, it has 1 Mg at 1.95 Å and 1 Sn at 2.10 Å, where Se had 1 Sn at 2.50 Å and 2 Mg at 2.60 to 2.71 Å (of which 1 Mg is now 3.69 Å away), and lies 0.9 Å off the site. At a charge of −1, it has 3 Mg at 1.99 to 2.18 Å, where Se had 1 Sn at 2.50 Å and 2 Mg at 2.60 to 2.71 Å (of which 1 Sn is now 2.78 Å away), and lies 2.1 Å off the site, and one Sn atom has moved 1.0 Å towards the defect's site.", "These energies put the crystal 100 meV per atom above its competing phases of other formulas, so it is taken as level with them, which narrows the chemical potentials' range or fixes them.", "At a charge of 0 the defect can capture an electron from the conduction-band bottom, which frees 1.47 eV. The atoms then move, by 8.5 amu^½ Å in mass-weighted distance, and give 1.02 eV to phonons, so the emission peaks at 0.45 eV. Of that relaxation, 0.16 eV is the correction for the cell's size, mostly for the ions' polarisation beyond it. The motion and its forces are only those within the cell. By the forces that set off that motion, the phonons' mean energy is 23 meV, and so the Huang–Rhys factor is 45. That makes the band 0.36 eV wide at half its height in the cold, and 0.56 eV at 300 K. The two states' parabolas cross 0.05 eV up, which is the classical barrier to capture without light. Any error in HSE06's gap passes into these energies. This capture is at the level (0/−1), 1.21 eV above the valence-band top and 1.47 eV below the conduction-band bottom. That isn't among the levels above, since the state at a charge of 0 misses being stable by 0.22 eV where it comes nearest. In that state, with one unpaired electron and 59% of the atoms' spin on one Sn and one Se, it has 2 Mg at 1.96 to 2.05 Å and 1 Sn at 2.53 Å, where Se had 1 Sn at 2.50 Å and 2 Mg at 2.60 to 2.71 Å, and lies 1.4 Å off the site. Stiff modes rule the phonons' mean energy, so the Huang–Rhys factor is a lower bound. By these energies so much of what the capture frees goes to phonons that it would hardly give light, so its peak and width are only for information. In our tests in GaN, this method's emission peaks were 0.15 to 0.9 eV too low.", "F₂ is taken as no richer than at 1000 K and 1 bar, and all else is at 0 K. With the Fermi level less than 0.04 eV above the valence-band top its energy is below zero, so it would form until it had pushed the Fermi level back. No growth is in equilibrium with so unstable a crystal. Its own atoms' chemical potentials are on average 0.10 eV higher than those that are used, and one element's may be many times that, which would shift the formation energies, but not the levels.", "At a charge of −1 it has moved so far that it is really an interstitial beside a vacancy. Only the nearest neighbours are listed, so longer bonds may be left out. HSE06 often makes so wide a gap too narrow, by a few tenths of an eV or, in the widest, by over 2 eV, so levels may lie further from one edge or both than is given, and one just inside the true gap may be missed. The edges' error also passes into the formation energies of charged states, and of those with a shallow or localised carrier."], "on_the_method": {"known_error": "Twenty donors' levels were 0.15 eV from measured ones on average, but the seven deeper than 0.1 eV were 0.4 off and the worst 1.4; formation energies were 0.5 eV off for Schottky and Frenkel pairs, nearly all in halides, and a like calculation of neutral oxygen vacancies was 0.8 eV off."}}, "run_times": {"this_property": ["Our DFT code, r²SCAN single point (22 atoms, 18 k-points): 14 s on 4 vCPUs (AMD EPYC).", "Our DFT code, r²SCAN single point (22 atoms, 64 k-points): 22 s on 16 vCPUs (Intel Xeon).", "Our DFT code, r²SCAN single point with band energies, 4 runs (22 atoms): from 17 s (32 k-points, bands at 4 k-points) to 44 s (18 k-points, bands at 61 k-points) on 16 vCPUs (Intel Xeon), summing to 1.9 min.", "Our DFT code, HSE06 single point with band energies (22 atoms, 18 k-points, bands at 1 k-point): 2.5 min on 32 vCPUs (Intel Xeon).", "Our DFT code, r²SCAN DFPT Γ-point phonons, permittivity and Born charges with their ground state (22 atoms, 30 k-points, further k-points of its own for the field's response): 5.4 min on 16 vCPUs (Intel Xeon).", "pydefect, finite-size charge corrections, 16 runs: 2 to 3 s each on 4 vCPUs (Intel Xeon), summing to 34 s.", "Its runs, timed or not, include those on the perfect crystal, and any on an element, but not those behind its hull of competing phases."]}}